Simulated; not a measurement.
{"formula": "Hf6IrSn2", "space_group": "P-62m", "property": "plasma frequency and Fermi velocity", "method": {"name": "r²SCAN", "program": "The DFT code and BoltzTraP2 26.3.1", "known_error": "In our tests on 28 metals, its plasma frequencies missed the measured ones by 13% in the median and were mostly too high, most of all in the magnets Fe and FeSn, at 1.7 and 2.6 times the measured."}, "notes": ["BoltzTraP2 interpolated the bands from 120 irreducible k-points. The sums over the Fermi surface are at 300 K, without spin–orbit coupling. The plasma frequency is Drude's, unscreened. All electrons are taken to have one mean free path λ, which isn't calculated. Correlations that make electrons heavier are left out."], "caution": "Some of these results are doubtful; see the notes after them.", "values": {"plasma_frequency_eV": 4.13, "rms_fermi_velocity_1e5_m_per_s": 4.7, "resistivity_times_mean_free_path_1e-16_ohm_m2": 14.0, "lowest_plasma_frequency_eV": 1.93, "highest_plasma_frequency_eV": 6.6, "resistivity_times_mean_free_path_along_best_axis_1e-16_ohm_m2": 5.63, "resistivity_times_mean_free_path_along_worst_axis_1e-16_ohm_m2": 54.8}, "structure": {"cell": {"a": 7.985, "c": 3.453}, "sites": [["Hf", "3f", 0.3942, 0, 0], ["Hf", "3g", 0.7474, 0, 0.5], ["Ir", "1a", 0, 0, 0], ["Sn", "2d", "1/3", "2/3", 0.5]], "relaxed_in": "r²SCAN", "starting_structure": "a calculated one from the Alexandria database"}, "ground_state": {"method": "r²SCAN", "program": "dft", "energy_above_hull_meV_per_atom": 0, "magnetic_order": "none"}, "notes_on_the_results": {"notes": ["The plasma frequency is 1.93 eV in the ab plane and 6.60 along c, with a root mean square of 4.13. On their own k-mesh, these sums have 0.62 states per eV and atom at the Fermi level.", "The resistivity times λ is 54.8 × 10⁻¹⁶ Ω m² in the ab plane and 5.63 along c, with a harmonic mean of 14.0.", "Its free electrons move almost only along one direction. Such a metal often opens a gap by a Peierls distortion, which needs a larger cell or less symmetry than the relaxation allows."]}, "run_times": {"this_property": ["r²SCAN single point with band energies (9 atoms, 300 k-points, bands at 56 k-points): 24 s on 4 vCPUs (AMD EPYC).", "r²SCAN single point with band energies, 2 runs (9 atoms, 300 k-points): 14 s (bands at 120 k-points) and 33 s (bands at 320 k-points) on 16 vCPUs (AMD EPYC).", "BoltzTraP2, band interpolation and Boltzmann transport, 2 runs (9 atoms, 10 bands): 3 s (56 irreducible k-points) and 3 s (120 irreducible k-points) on 4 vCPUs (AMD EPYC).", "Together these used 15 vCPU-minutes."]}}